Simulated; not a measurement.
{"formula": "Na2Ni3O5", "space_group": "P-1", "property": "electric field gradients and quadrupole couplings", "method": {"name": "r²SCAN+U (U = 2.4 eV on Ni)", "program": "our DFT code", "known_error": "In our tests on 74 crystals, none a known magnet or with a U, 83 quadrupole couplings lay typically 10% from the measured ones, but small ones can be far off, and in four salts with nearly degenerate d orbitals Fe's Mössbauer splittings were mostly 1.6 to 3 times too large."}, "notes": ["The gradients are for atoms at rest. Vzz is the tensor's principal value of largest size. A coupling is the size of eQVzz/h, for the isotope's tabulated quadrupole moment Q (Stone, IAEA, INDC(NDS)-0833, 2021). A site's number counts its element's sites in the structure's order.", "The gradient at Ni1, Ni2, Ni3 and Ni4 is less sure than the known error says. In our repeats of gradients over 0.3 × 10²¹ V/m² that passed our other checks, our DFT code's and VASP's sizes differed by over a quarter at 17 of 48 sites of Ni and 12 of 44 of Ir, against 4% of all others.", "The gradients are those of the magnetic state, whose order, uneven filling of the orbitals or slight distortion can give a site a gradient or an asymmetry that the structure's symmetry forbids. Where it makes a site's atoms differ, the largest is given. An NQR line leaves out the hyperfine field of that order, which would split it.", "The remaining notes are on the crystal's structure and ground state.", "In our tests on oxides of divalent Mn or Ni, the gap in r²SCAN with a U was mostly too narrow, by up to 1.8 eV.", "r²SCAN+U can choose the wrong magnetic order, or give one to a crystal that really has none."], "caution": "Some of these results are doubtful; see the notes after them.", "values": {"sites": {"Na1": {"Vzz_1e21_V_per_m2": -1.46, "asymmetry": 0.41, "Vzz_axis": "at 41° to its shortest bond (to O)", "isotope": "23Na", "quadrupole_coupling_size_MHz": 3.68, "highest_NQR_line_MHz": 1.89}, "Na2": {"Vzz_1e21_V_per_m2": -1.21, "asymmetry": 0.51, "Vzz_axis": "at 19° to its shortest bond (to O)", "isotope": "23Na", "quadrupole_coupling_size_MHz": 3.04, "highest_NQR_line_MHz": 1.58}, "Ni1": {"Vzz_1e21_V_per_m2": -1.12, "asymmetry": 0.98, "isotope": "61Ni", "quadrupole_coupling_size_MHz": 4.37, "highest_NQR_line_MHz": 2.51}, "Ni2": {"Vzz_1e21_V_per_m2": -0.99, "asymmetry": 0.71, "isotope": "61Ni", "quadrupole_coupling_size_MHz": 3.87, "highest_NQR_line_MHz": 2.09}, "Ni3": {"Vzz_1e21_V_per_m2": -2.8, "asymmetry": 0.43, "isotope": "61Ni", "quadrupole_coupling_size_MHz": 11.0, "highest_NQR_line_MHz": 5.65}, "Ni4": {"Vzz_1e21_V_per_m2": 1.84, "asymmetry": 0.27, "isotope": "61Ni", "quadrupole_coupling_size_MHz": 7.22, "highest_NQR_line_MHz": 3.66}, "O1": {"Vzz_1e21_V_per_m2": -8.59, "asymmetry": 0.82, "isotope": "17O", "quadrupole_coupling_size_MHz": 5.31, "highest_NQR_line_MHz": 1.45}, "O2": {"Vzz_1e21_V_per_m2": -5.85, "asymmetry": 0.94, "isotope": "17O", "quadrupole_coupling_size_MHz": 3.62, "highest_NQR_line_MHz": 0.966}, "O3": {"Vzz_1e21_V_per_m2": 7.64, "asymmetry": 0.7, "isotope": "17O", "quadrupole_coupling_size_MHz": 4.73, "highest_NQR_line_MHz": 1.31}, "O4": {"Vzz_1e21_V_per_m2": 8.17, "asymmetry": 0.79, "isotope": "17O", "quadrupole_coupling_size_MHz": 5.06, "highest_NQR_line_MHz": 1.38}, "O5": {"Vzz_1e21_V_per_m2": -6.38, "asymmetry": 0.43, "isotope": "17O", "quadrupole_coupling_size_MHz": 3.95, "highest_NQR_line_MHz": 1.15}}}, "structure": {"cell": {"a": 5.122, "b": 6.047, "c": 6.863, "alpha": 104.85, "beta": 98.79, "gamma": 106.1}, "sites": [["Na", "2i", 0.2074, 0.4042, 0.4087], ["Na", "2i", 0.3991, 0.8006, 0.7955], ["Ni", "1a", 0, 0, 0], ["Ni", "1c", 0, 0.5, 0], ["Ni", "2i", 0.2035, 0.9004, 0.3944], ["Ni", "2i", 0.3988, 0.297, 0.8054], ["O", "2i", 0.0699, 0.4179, 0.7288], ["O", "2i", 0.0765, 0.975, 0.6986], ["O", "2i", 0.2664, 0.8156, 0.0917], ["O", "2i", 0.2761, 0.3658, 0.0812], ["O", "2i", 0.4943, 0.2092, 0.5186]], "relaxed_in": "r²SCAN+U (U = 2.4 eV on Ni)", "starting_structure": "a calculated one from the Materials Project"}, "ground_state": {"method": "r²SCAN+U", "program": "our DFT code", "energy_above_hull_meV_per_atom": 11, "magnetic_order": "antiferromagnetic"}, "notes_on_the_results": {"notes": ["Where the asymmetry is near 1, Vzz's sign and axis say little.", "The remaining notes are on the crystal's structure and ground state.", "The electrons with a U may settle in several states, and this is the lowest that a search found in this cell."]}, "run_times": {"this_property": ["Our DFT code, r²SCAN+U single point with electric field gradients (40 atoms, 144 k-points, spin-polarised): 5.0 min on 16 vCPUs (Intel Xeon)."]}}